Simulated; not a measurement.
{"formula": "C15H6F4INO", "space_group": "P2_1", "property": "orbital make-up of the electronic states", "method": {"name": "r²SCAN+rVV10, with Löwdin's projections of the states", "program": "our DFT code", "known_error": "In our tests on 61 crystals, our DFT code and VASP agreed within 0.05 eV on a centre and 1 point on a share nine times in ten, but another choice of orbitals often changes a share by 10 to 60% of itself, and typically moves a centre by 0.1 eV, or by 0.3 for an early metal's d and 0.7 for a metal's p."}, "notes": ["Our DFT code projects the states on free atoms' orbitals, made orthogonal by Löwdin's method, and our own script averages over energy, so counts and shares are approximate.", "A shell's centre is the mean energy of the middle 80% of its filled states, over all its element's atoms, and its marks are the means around their 10% and 90% points. Its count includes its share of the bonds, so a formally empty shell has one too.", "What a shell has below the lowest energy that is counted, as in the 2s bands of N, O and F, is left out, so its count can be short.", "Energies are from the valence-band top, and states are counted down to −12 eV. A shell may have gaps between its marks, so its centre is a mean and needn't be a level. Weight in a distant band can pull a mark far out, and the centre too.", "The shares of the highest filled and the lowest empty state are means over any states that are degenerate with them. Those within 0.3 eV can differ, since a flatter band nearby can outweigh that state.", "The rest of the states lies in shells that aren't named, such as most elements' outer s, or in no orbital, as between the atoms.", "These states are calculated without spin–orbit coupling, which would split I 5p.", "The remaining notes are on the crystal's structure and ground state.", "In a crystal of molecules, the gap in r²SCAN+rVV10 was typically 35 to 45% narrower than by G₀W₀ in our tests."], "structure": {"cell": {"a": 4.539, "b": 10.95, "c": 12.872, "beta": 90.36}, "sites": [["C", "2a", 0.0108, 0, 0.4791], ["C", "2a", 0.0129, 0.5955, 0.3517], ["C", "2a", 0.0689, 0.819, 0.963], ["C", "2a", 0.1055, 0.008, 0.5804], ["C", "2a", 0.205, 0.5809, 0.5604], ["C", "2a", 0.2219, 0.7912, 0.8735], ["C", "2a", 0.2244, 0.6749, 0.3871], ["C", "2a", 0.3091, 0.5792, 0.6649], ["C", "2a", 0.3257, 0.6852, 0.059], ["C", "2a", 0.323, 0.671, 0.4914], ["C", "2a", 0.3736, 0.253, 0.3705], ["C", "2a", 0.4389, 0.7009, 0.8781], ["C", "2a", 0.4626, 0.254, 0.4722], ["C", "2a", 0.4897, 0.6473, 0.975], ["C", "2a", 0.4935, 0.1667, 0.3023], ["H", "2a", 0.0647, 0.1002, 0.728], ["H", "2a", 0.1058, 0.9323, 0.4278], ["H", "2a", 0.276, 0.9467, 0.6079], ["H", "2a", 0.2131, 0.3176, 0.341], ["H", "2a", 0.3202, 0.7425, 0.3358], ["H", "2a", 0.3702, 0.3198, 0.5259], ["O", "2a", 0.3842, 0.168, 0.2004], ["N", "2a", 0.1174, 0.7683, 0.0538], ["I", "2a", 0.1721, 0.443, 0.7689], ["F", "2a", 0.1421, 0.4036, 0.0426], ["F", "2a", 0.166, 0.852, 0.7858], ["F", "2a", 0.306, 0.0609, 0.0148], ["F", "2a", 0.3777, 0.6341, 0.151]], "relaxed_in": "r²SCAN+rVV10", "starting_structure": "a measured one from the Crystallography Open Database"}, "values": {"filled_shells": {"C 2p": {"electrons_per_atom": 2.5, "centre_eV": -5.17, "lower_mark_eV": -9.8, "upper_mark_eV": -1.0}, "H 1s": {"electrons_per_atom": 0.7, "centre_eV": -5.75, "lower_mark_eV": -9.7, "upper_mark_eV": -3.1}, "O 2p": {"electrons_per_atom": 4.1, "centre_eV": -5.49, "lower_mark_eV": -9.6, "upper_mark_eV": -1.7}, "N 2p": {"electrons_per_atom": 3.3, "centre_eV": -4.3, "lower_mark_eV": -9.1, "upper_mark_eV": -2.1}, "I 5p": {"electrons_per_atom": 4.9, "centre_eV": -1.7, "lower_mark_eV": -4.6, "upper_mark_eV": -0.6}, "F 2p": {"electrons_per_atom": 5.1, "centre_eV": -6.7, "lower_mark_eV": -9.6, "upper_mark_eV": -4.1}}, "shares_within_0.3_eV_of_the_valence_band_top_percent": {"C 2p": 78, "I 5p": 19, "O 2p": 1, "the rest": 1}, "shares_within_0.3_eV_of_the_conduction_band_bottom_percent": {"C 2p": 83, "N 2p": 7, "O 2p": 2, "I 5p": 2, "F 2p": 1, "the rest": 5}, "shares_of_the_highest_filled_state_percent": {"C 2p": 74, "I 5p": 22, "O 2p": 2, "the rest": 1}, "shares_of_the_lowest_empty_state_percent": {"C 2p": 92, "I 5p": 2, "N 2p": 1, "the rest": 5}}, "ground_state": {"method": "r²SCAN+rVV10", "program": "our DFT code", "energy_above_hull_meV_per_atom": 356, "magnetic_order": "none"}, "run_times": {"this_property": ["Our DFT code, r²SCAN+rVV10 single point with density of states (56 atoms, 54 k-points, 300-point k-mesh for the density of states): 2.4 min on 16 vCPUs (AMD EPYC)."]}}